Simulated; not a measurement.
{"material": "amorphous Zr₀.₈Ti₀.₂O₁.₂₂N₀.₅₂ on GaN", "family": "amorphous insulators on GaN and silicon carbide", "design": {"channel": "GaN", "host": "Zr", "guest": "Ti", "share": 0.2, "nitrogen": 0.3}, "what": "one periodic stack of amorphous Zr₀.₈Ti₀.₂O₁.₂₂N₀.₅₂ and GaN(0001), with two interfaces", "formula": "Ga120Ti8Zr32H18N144O53", "method": "Quenched from the melt with the learned potential PET-MAD, and partly relaxed in r²SCAN with the channel's inner planes held. The barriers use this stack's line-up, HSE06 edges for the channel, and dielectric-dependent PBE0 edges for the vibrating glass. The channel is two mirrored halves, whose backs are capped with hydrogen and face each other across a gap.", "check_against_measurements": {"summary": "Barriers for holes were compared with 18 photoemission values from three groups, mostly of simple oxides on GaN. A change of insulator within one group's values was 0.63 eV off, against 1.03 eV for predicting no change, but among the metal oxides alone it was hardly better than predicting no change. Barriers for electrons failed the same check (1.6 eV off, no better than no change), and oxynitrides, the interface's own dipole and the other properties are unchecked.", "properties": {"barrier for holes": {"bar": "missed, with an error in a change of 0.63 eV, where 0.5 was allowed and predicting no change gives 1.03", "least_change_taken_as_resolved": "0.65 eV"}}, "failed": {"barrier for electrons": "an error in a change of 1.63 eV, against a bar of 0.50 and 1.60 for predicting no change"}}, "known_limit": "Against 12 measured cases on GaN and SiC, ten of this method's conduction edges were within about 0.8 eV, as often high as low. MgO's was about 3 eV too low, and that of an oxide of Al and Ti 1.5 eV too high. So a change in the barrier for electrons between insulators was no better than predicting none.", "caveats": ["By our own rule, a cell is partly crystallised if its cations' strongest Bragg peak is over half a perfect crystal's. Glassy ones have 0.15 to 0.4 of it, and some lie between.", "The hybrid's gaps of these glasses can miss those of real films by about 2 eV either way. Silica's is 9.9 eV against a measured 8.9 (Afanas'ev and Stesmans, 2000), and MgO's barriers on GaN are 2.3 eV for holes and 0.1 for electrons, against a measured 1.2 and 2.8 (Supardan and colleagues, 2019)."], "against_photoemission": "This very pair wasn't compared. In the check's ZrO₂ on GaN, the insulator's conduction edge over the channel's valence edge is 0.32 eV below one group's measured value, and the barrier for holes is 0.75 eV above one group's measured value. Nitrogen moves the valence edge, and this design may miss by another amount.", "quench_ps": 13.8, "partly_crystallised": false, "strongest_bragg_peak_of_the_cations": 0.489, "barriers_ev": {"electrons": 0.294, "holes": 0.331}, "r2scan_gap_at_one_k_point_ev": 2.385, "largest_force_left_ev_angstrom": 0.194, "structure_from_learned_potential": {"lattice_angstrom": [[9.567, 5.524, 0.0], [-9.567, 5.524, 0.0], [0.0, 0.0, 44.341]], "sites_fractional": [["Ga", 0.001, 0.5026, 0.6344], ["Ga", 0.1674, 0.8325, 0.6332], ["Ga", 0.9984, 0.9987, 0.6329], ["Ga", 0.1687, 0.3348, 0.6348], ["Ga", 0.3321, 0.665, 0.6325], ["Ga", 0.33, 0.1651, 0.6314], ["Ga", 0.4966, 0.5013, 0.6331], ["Ga", 0.6649, 0.8302, 0.6326], ["Ga", 0.5023, 0.9994, 0.6325], ["Ga", 0.6625, 0.333, 0.6333], ["Ga", 0.8326, 0.6664, 0.6328], ["Ga", 0.8326, 0.1748, 0.6314], ["N", 0.1663, 0.6653, 0.6183], ["N", 0.3335, 0.9989, 0.6183], ["N", 0.1635, 0.1657, 0.6182], ["N", 0.3314, 0.5001, 0.618], ["N", 0.4996, 0.8307, 0.6183], ["N", 0.4968, 0.3347, 0.6186], ["N", 0.6665, 0.6661, 0.6182], ["N", 0.8308, 0.0021, 0.6195], ["N", 0.665, 0.1683, 0.6173], ["N", 0.8327, 0.4995, 0.6192], ["N", 0.9994, 0.833, 0.6183], ["N", 0.0033, 0.3375, 0.6191], ["Ga", 0.1665, 0.6662, 0.5744], ["Ga", 0.3332, 0.9995, 0.5743], ["Ga", 0.1661, 0.1669, 0.5743], ["Ga", 0.3329, 0.4999, 0.5743], ["Ga", 0.4998, 0.8328, 0.5742], ["Ga", 0.4998, 0.3338, 0.5744], ["Ga", 0.6667, 0.6665, 0.5742], ["Ga", 0.833, 0.0002, 0.5746], ["Ga", 0.6663, 0.1669, 0.5738], ["Ga", 0.8336, 0.4999, 0.5747], ["Ga", 0.0001, 0.8333, 0.5744], ["Ga", 0.0014, 0.3347, 0.5747], ["N", 0.0, 0.5, 0.5598], ["N", 0.1667, 0.8333, 0.5598], ["N", 0.0, 0.0, 0.5598], ["N", 0.1667, 0.3333, 0.5598], ["N", 0.3333, 0.6667, 0.5598], ["N", 0.3333, 0.1667, 0.5598], ["N", 0.5, 0.5, 0.5598], ["N", 0.6667, 0.8333, 0.5598], ["N", 0.5, 0.0, 0.5598], ["N", 0.6667, 0.3333, 0.5598], ["N", 0.8333, 0.6667, 0.5598], ["N", 0.8333, 0.1667, 0.5598], ["Ga", 0.0, 0.5, 0.5156], ["Ga", 0.1667, 0.8333, 0.5156], ["Ga", 0.0, 0.0, 0.5156], ["Ga", 0.1667, 0.3333, 0.5156], ["Ga", 0.3333, 0.6667, 0.5156], ["Ga", 0.3333, 0.1667, 0.5156], ["Ga", 0.5, 0.5, 0.5156], ["Ga", 0.6667, 0.8333, 0.5156], ["Ga", 0.5, 0.0, 0.5156], ["Ga", 0.6667, 0.3333, 0.5156], ["Ga", 0.8333, 0.6667, 0.5156], ["Ga", 0.8333, 0.1667, 0.5156], ["N", 0.1667, 0.6667, 0.5012], ["N", 0.3333, 1.0, 0.5012], ["N", 0.1667, 0.1667, 0.5012], ["N", 0.3333, 0.5, 0.5012], ["N", 0.5, 0.8333, 0.5012], ["N", 0.5, 0.3333, 0.5012], ["N", 0.6667, 0.6667, 0.5012], ["N", 0.8333, 1.0, 0.5012], ["N", 0.6667, 0.1667, 0.5012], ["N", 0.8333, 0.5, 0.5012], ["N", 0.0, 0.8333, 0.5012], ["N", 1.0, 0.3333, 0.5012], ["Ga", 0.1667, 0.6667, 0.4571], ["Ga", 0.3333, 1.0, 0.4571], ["Ga", 0.1667, 0.1667, 0.4571], ["Ga", 0.3333, 0.5, 0.4571], ["Ga", 0.5, 0.8333, 0.4571], ["Ga", 0.5, 0.3333, 0.4571], ["Ga", 0.6667, 0.6667, 0.4571], ["Ga", 0.8333, 1.0, 0.4571], ["Ga", 0.6667, 0.1667, 0.4571], ["Ga", 0.8333, 0.5, 0.4571], ["Ga", 0.0, 0.8333, 0.4571], ["Ga", 1.0, 0.3333, 0.4571], ["N", 0.0, 0.5, 0.4426], ["N", 0.1667, 0.8333, 0.4426], ["N", 0.0, 0.0, 0.4426], ["N", 0.1667, 0.3333, 0.4426], ["N", 0.3333, 0.6667, 0.4426], ["N", 0.3333, 0.1667, 0.4426], ["N", 0.5, 0.5, 0.4426], ["N", 0.6667, 0.8333, 0.4426], ["N", 0.5, 0.0, 0.4426], ["N", 0.6667, 0.3333, 0.4426], ["N", 0.8333, 0.6667, 0.4426], ["N", 0.8333, 0.1667, 0.4426], ["Ga", 0.0, 0.5, 0.3985], ["Ga", 0.1667, 0.8333, 0.3985], ["Ga", 0.0, 0.0, 0.3985], ["Ga", 0.1667, 0.3333, 0.3985], ["Ga", 0.3333, 0.6667, 0.3985], ["Ga", 0.3333, 0.1667, 0.3985], ["Ga", 0.5, 0.5, 0.3985], ["Ga", 0.6667, 0.8333, 0.3985], ["Ga", 0.5, 0.0, 0.3985], ["Ga", 0.6667, 0.3333, 0.3985], ["Ga", 0.8333, 0.6667, 0.3985], ["Ga", 0.8333, 0.1667, 0.3985], ["N", 0.1667, 0.6667, 0.384], ["N", 0.3333, 1.0, 0.384], ["N", 0.1667, 0.1667, 0.384], ["N", 0.3333, 0.5, 0.384], ["N", 0.5, 0.8333, 0.384], ["N", 0.5, 0.3333, 0.384], ["N", 0.6667, 0.6667, 0.384], ["N", 0.8333, 1.0, 0.384], ["N", 0.6667, 0.1667, 0.384], ["N", 0.8333, 0.5, 0.384], ["N", 0.0, 0.8333, 0.384], ["N", 1.0, 0.3333, 0.384], ["H", 0.3333, 1.0, 0.361], ["H", 0.1667, 0.1667, 0.361], ["H", 0.3333, 0.5, 0.361], ["H", 0.5, 0.8333, 0.361], ["H", 0.6667, 0.6667, 0.361], ["H", 0.6667, 0.1667, 0.361], ["H", 0.8333, 0.5, 0.361], ["H", 0.0, 0.8333, 0.361], ["H", 1.0, 0.3333, 0.361], ["Ga", 0.0028, 0.5024, 0.0003], ["Ga", 0.1692, 0.8319, 0.0005], ["Ga", 0.0046, 0.0014, 0.0014], ["Ga", 0.1718, 0.3353, 0.001], ["Ga", 0.3363, 0.6665, 0.0013], ["Ga", 0.3381, 0.1675, 1.0], ["Ga", 0.5051, 0.5031, 0.0004], ["Ga", 0.6707, 0.8381, 0.0012], ["Ga", 0.5029, 0.9971, 0.9983], ["Ga", 0.6732, 0.3391, 0.9981], ["Ga", 0.8374, 0.6688, 0.9998], ["Ga", 0.8369, 0.168, 0.0], ["N", 0.1695, 0.6667, 0.0153], ["N", 0.3378, 0.0003, 0.0137], ["N", 0.1725, 0.1685, 0.0147], ["N", 0.3378, 0.5005, 0.0147], ["N", 0.5021, 0.8347, 0.0151], ["N", 0.5043, 0.3348, 0.0138], ["N", 0.6702, 0.6702, 0.0141], ["N", 0.8401, 0.0046, 0.015], ["N", 0.6684, 0.1673, 0.0126], ["N", 0.8348, 0.501, 0.0151], ["N", 0.0037, 0.835, 0.0148], ["N", 0.0038, 0.3346, 0.0141], ["Ga", 0.1667, 0.6665, 0.0588], ["Ga", 0.3342, 0.9999, 0.0581], ["Ga", 0.1677, 0.1669, 0.0587], ["Ga", 0.3341, 0.5002, 0.0588], ["Ga", 0.5002, 0.834, 0.0588], ["Ga", 0.5009, 0.3334, 0.0582], ["Ga", 0.6674, 0.6672, 0.0584], ["Ga", 0.8345, 0.0009, 0.0589], ["Ga", 0.6665, 0.1668, 0.0577], ["Ga", 0.8332, 0.4999, 0.0585], ["Ga", 0.0003, 0.8332, 0.0587], ["Ga", 0.0004, 0.3337, 0.0584], ["N", 0.0, 0.5, 0.073], ["N", 0.1667, 0.8333, 0.073], ["N", 0.0, 0.0, 0.073], ["N", 0.1667, 0.3333, 0.073], ["N", 0.3333, 0.6667, 0.073], ["N", 0.3333, 0.1667, 0.073], ["N", 0.5, 0.5, 0.073], ["N", 0.6667, 0.8333, 0.073], ["N", 0.5, 0.0, 0.073], ["N", 0.6667, 0.3333, 0.073], ["N", 0.8333, 0.6667, 0.073], ["N", 0.8333, 0.1667, 0.073], ["Ga", 0.0, 0.5, 0.1171], ["Ga", 0.1667, 0.8333, 0.1171], ["Ga", 0.0, 0.0, 0.1171], ["Ga", 0.1667, 0.3333, 0.1171], ["Ga", 0.3333, 0.6667, 0.1171], ["Ga", 0.3333, 0.1667, 0.1171], ["Ga", 0.5, 0.5, 0.1171], ["Ga", 0.6667, 0.8333, 0.1171], ["Ga", 0.5, 0.0, 0.1171], ["Ga", 0.6667, 0.3333, 0.1171], ["Ga", 0.8333, 0.6667, 0.1171], ["Ga", 0.8333, 0.1667, 0.1171], ["N", 0.1667, 0.6667, 0.1316], ["N", 0.3333, 1.0, 0.1316], ["N", 0.1667, 0.1667, 0.1316], ["N", 0.3333, 0.5, 0.1316], ["N", 0.5, 0.8333, 0.1316], ["N", 0.5, 0.3333, 0.1316], ["N", 0.6667, 0.6667, 0.1316], ["N", 0.8333, 1.0, 0.1316], ["N", 0.6667, 0.1667, 0.1316], ["N", 0.8333, 0.5, 0.1316], ["N", 0.0, 0.8333, 0.1316], ["N", 1.0, 0.3333, 0.1316], ["Ga", 0.1667, 0.6667, 0.1757], ["Ga", 0.3333, 1.0, 0.1757], ["Ga", 0.1667, 0.1667, 0.1757], ["Ga", 0.3333, 0.5, 0.1757], ["Ga", 0.5, 0.8333, 0.1757], ["Ga", 0.5, 0.3333, 0.1757], ["Ga", 0.6667, 0.6667, 0.1757], ["Ga", 0.8333, 1.0, 0.1757], ["Ga", 0.6667, 0.1667, 0.1757], ["Ga", 0.8333, 0.5, 0.1757], ["Ga", 0.0, 0.8333, 0.1757], ["Ga", 1.0, 0.3333, 0.1757], ["N", 0.0, 0.5, 0.1902], ["N", 0.1667, 0.8333, 0.1902], ["N", 0.0, 0.0, 0.1902], ["N", 0.1667, 0.3333, 0.1902], ["N", 0.3333, 0.6667, 0.1902], ["N", 0.3333, 0.1667, 0.1902], ["N", 0.5, 0.5, 0.1902], ["N", 0.6667, 0.8333, 0.1902], ["N", 0.5, 0.0, 0.1902], ["N", 0.6667, 0.3333, 0.1902], ["N", 0.8333, 0.6667, 0.1902], ["N", 0.8333, 0.1667, 0.1902], ["Ga", 0.0, 0.5, 0.2343], ["Ga", 0.1667, 0.8333, 0.2343], ["Ga", 0.0, 0.0, 0.2343], ["Ga", 0.1667, 0.3333, 0.2343], ["Ga", 0.3333, 0.6667, 0.2343], ["Ga", 0.3333, 0.1667, 0.2343], ["Ga", 0.5, 0.5, 0.2343], ["Ga", 0.6667, 0.8333, 0.2343], ["Ga", 0.5, 0.0, 0.2343], ["Ga", 0.6667, 0.3333, 0.2343], ["Ga", 0.8333, 0.6667, 0.2343], ["Ga", 0.8333, 0.1667, 0.2343], ["N", 0.1667, 0.6667, 0.2487], ["N", 0.3333, 1.0, 0.2487], ["N", 0.1667, 0.1667, 0.2487], ["N", 0.3333, 0.5, 0.2487], ["N", 0.5, 0.8333, 0.2487], ["N", 0.5, 0.3333, 0.2487], ["N", 0.6667, 0.6667, 0.2487], ["N", 0.8333, 1.0, 0.2487], ["N", 0.6667, 0.1667, 0.2487], ["N", 0.8333, 0.5, 0.2487], ["N", 0.0, 0.8333, 0.2487], ["N", 1.0, 0.3333, 0.2487], ["H", 0.3333, 1.0, 0.2717], ["H", 0.1667, 0.1667, 0.2717], ["H", 0.3333, 0.5, 0.2717], ["H", 0.5, 0.8333, 0.2717], ["H", 0.6667, 0.6667, 0.2717], ["H", 0.6667, 0.1667, 0.2717], ["H", 0.8333, 0.5, 0.2717], ["H", 0.0, 0.8333, 0.2717], ["H", 1.0, 0.3333, 0.2717], ["N", 0.149, 0.7988, 0.6751], ["Zr", 0.6631, 0.6461, 0.7045], ["N", 0.1153, 0.3865, 0.7962], ["O", 0.8669, 0.5303, 0.9067], ["O", 0.9648, 0.105, 0.728], ["O", 0.8509, 0.1123, 0.7809], ["O", 0.4075, 0.3214, 0.7888], ["O", 0.5072, 0.6932, 0.724], ["N", 0.2336, 0.2965, 0.737], ["N", 0.6481, 0.3149, 0.6755], ["O", 0.3859, 0.6161, 0.7854], ["N", 0.5225, 0.5649, 0.8381], ["O", 0.9215, 0.4825, 0.7896], ["Zr", 0.3461, 0.3711, 0.9285], ["O", 0.9174, 0.8138, 0.7926], ["Zr", 0.1057, 0.8948, 0.8185], ["O", 0.6712, 0.5988, 0.887], ["O", 0.6684, 0.8312, 0.6763], ["Zr", 0.5817, 0.3644, 0.756], ["O", 0.6289, 0.2401, 0.791], ["O", 0.343, 0.6724, 0.96], ["Zr", 0.8515, 0.351, 0.9303], ["O", 0.01, 0.8344, 0.9055], ["O", 0.4954, 0.9874, 0.9545], ["Zr", 0.8204, 0.0266, 0.6939], ["Zr", 0.1248, 0.5844, 0.8114], ["Zr", 0.4878, 0.1476, 0.6954], ["O", 0.3666, 0.2983, 0.8463], ["O", 0.8235, 0.6739, 0.6752], ["N", 0.1671, 0.8266, 0.9571], ["O", 0.713, 0.8291, 0.8487], ["Zr", 0.3165, 0.7922, 0.9334], ["Ti", 0.5429, 0.4302, 0.8668], ["O", 0.3311, 0.6687, 0.676], ["Ti", 0.1874, 0.1622, 0.8652], ["O", 0.0135, 0.3372, 0.9071], ["O", 0.075, 0.0986, 0.7889], ["Zr", 0.8892, 0.9462, 0.7621], ["O", 0.0564, 0.7013, 0.7291], ["Zr", 0.0025, 0.829, 0.7001], ["N", 0.5001, 0.3372, 0.906], ["Zr", 0.8547, 0.8609, 0.881], ["O", 0.1752, 0.5072, 0.7271], ["Zr", 0.5205, 0.6922, 0.8751], ["O", 0.468, 0.8472, 0.8955], ["N", 0.3427, 0.8191, 0.7237], ["Zr", 0.7952, 0.3623, 0.8233], ["Zr", 0.1615, 0.9883, 0.9322], ["N", 0.1587, 0.6722, 0.8996], ["Zr", 0.0665, 0.3261, 0.7504], ["O", 0.3347, 0.9938, 0.9093], ["Zr", 0.3317, 0.4461, 0.8153], ["O", 0.4996, 0.5335, 0.674], ["O", 0.0289, 0.0248, 0.959], ["Zr", 0.7062, 0.7029, 0.8128], ["O", 0.4924, 0.0439, 0.8419], ["O", 0.7803, 0.4887, 0.7331], ["O", 0.9174, 0.7439, 0.8499], ["O", 0.285, 0.5962, 0.8423], ["Ti", 0.1716, 0.6764, 0.699], ["O", 0.6809, 0.8889, 0.9621], ["O", 0.1525, 0.3143, 0.85], ["O", 0.3211, 0.1487, 0.6742], ["Zr", 0.1681, 0.4915, 0.8808], ["Zr", 0.6679, 0.9696, 0.9255], ["N", 0.2496, 0.0369, 0.8521], ["Ti", 0.5068, 0.7705, 0.764], ["O", 0.8313, 0.215, 0.8344], ["N", 0.6736, 0.3431, 0.9544], ["N", 0.1994, 0.3367, 0.6767], ["O", 0.172, 0.7736, 0.8432], ["Zr", 0.3419, 0.9166, 0.8675], ["N", 0.8416, 0.6662, 0.9572], ["Zr", 0.9073, 0.6421, 0.7648], ["O", 0.9993, 0.5046, 0.6776], ["Zr", 0.515, 0.1783, 0.9298], ["O", 0.342, 0.1611, 0.957], ["N", 0.9872, 0.9932, 0.6763], ["N", 0.9883, 0.5076, 0.9581], ["N", 0.5084, 0.9907, 0.6751], ["Zr", 0.1642, 0.1597, 0.6983], ["Ti", 0.0081, 0.6546, 0.8724], ["Zr", 0.986, 0.1898, 0.8192], ["O", 0.8368, 0.1937, 0.6741], ["O", 0.6742, 0.1612, 0.9108], ["Ti", 0.2443, 0.1521, 0.7622], ["O", 0.4052, 0.1827, 0.738], ["Ti", 0.9938, 0.6613, 0.9394], ["O", 0.6678, 0.9715, 0.7273], ["Zr", 0.2492, 0.8861, 0.7551], ["O", 0.4939, 0.9337, 0.774], ["N", 0.678, 0.8156, 0.7809], ["Zr", 0.6783, 0.107, 0.7617], ["Zr", 0.6794, 0.5258, 0.9314], ["O", 0.8671, 0.0327, 0.9051], ["O", 0.8775, 0.2871, 0.7364], ["N", 0.8378, 0.7779, 0.7324], ["Zr", 0.3339, 0.4799, 0.7077], ["O", 0.5258, 0.4738, 0.7292], ["N", 0.1798, 0.1737, 0.907], ["Zr", 0.4283, 0.1675, 0.8213], ["O", 0.8525, 0.1822, 0.9566], ["O", 0.709, 0.5412, 0.7875], ["Ti", 0.4806, 0.8365, 0.6978], ["O", 0.6327, 0.2155, 0.7306], ["O", 0.5097, 0.497, 0.9576], ["Zr", 0.8216, 0.3697, 0.7017], ["O", 0.1841, 0.3277, 0.9587], ["N", 0.1176, 0.745, 0.7868], ["O", 0.0024, 0.0367, 0.8503], ["N", 0.1412, 0.9893, 0.7353], ["O", 0.6329, 0.3572, 0.8462], ["N", 0.9893, 0.505, 0.8497], ["Zr", 0.0151, 0.1769, 0.9326], ["N", 0.3575, 0.516, 0.8976], ["O", 0.6679, 0.7968, 0.9066], ["N", 0.2842, 0.0304, 0.791]]}, "structure_after_r2scan": {"lattice_angstrom": [[9.567, 5.524, 0.0], [-9.567, 5.524, 0.0], [0.0, 0.0, 44.341]], "sites_fractional": [["Ga", 0.9992, 0.5008, 0.6342], ["Ga", 0.1658, 0.8311, 0.6334], ["Ga", 0.9965, 0.997, 0.633], ["Ga", 0.1681, 0.3335, 0.6348], ["Ga", 0.33, 0.6634, 0.6324], ["Ga", 0.3287, 0.1637, 0.6315], ["Ga", 0.4957, 0.5008, 0.6329], ["Ga", 0.6631, 0.8287, 0.6324], ["Ga", 0.5004, 0.9982, 0.632], ["Ga", 0.6602, 0.3307, 0.6333], ["Ga", 0.8307, 0.6646, 0.6326], ["Ga", 0.8313, 0.1736, 0.631], ["N", 0.1646, 0.664, 0.6183], ["N", 0.3316, 0.9978, 0.6181], ["N", 0.1625, 0.1643, 0.6183], ["N", 0.3305, 0.4993, 0.618], ["N", 0.4976, 0.829, 0.6182], ["N", 0.4949, 0.3336, 0.6186], ["N", 0.6655, 0.6653, 0.6181], ["N", 0.8292, 0.0009, 0.6192], ["N", 0.6636, 0.1671, 0.617], ["N", 0.8311, 0.4979, 0.6192], ["N", 0.9978, 0.8312, 0.6184], ["N", 0.0026, 0.3365, 0.619], ["Ga", 0.1663, 0.6661, 0.5744], ["Ga", 0.3329, 0.9994, 0.5743], ["Ga", 0.166, 0.1667, 0.5744], ["Ga", 0.3328, 0.4997, 0.5744], ["Ga", 0.4996, 0.8326, 0.5742], ["Ga", 0.4995, 0.3337, 0.5745], ["Ga", 0.6666, 0.6664, 0.5742], ["Ga", 0.8329, 0.0001, 0.5746], ["Ga", 0.6661, 0.1669, 0.5738], ["Ga", 0.8333, 0.4997, 0.5748], ["Ga", 0.9999, 0.8331, 0.5745], ["Ga", 0.0015, 0.3346, 0.5747], ["N", 0.0, 0.5, 0.5598], ["N", 0.1667, 0.8333, 0.5598], ["N", 0.0, 0.0, 0.5598], ["N", 0.1667, 0.3333, 0.5598], ["N", 0.3333, 0.6667, 0.5598], ["N", 0.3333, 0.1667, 0.5598], ["N", 0.5, 0.5, 0.5598], ["N", 0.6667, 0.8333, 0.5598], ["N", 0.5, 0.0, 0.5598], ["N", 0.6667, 0.3333, 0.5598], ["N", 0.8333, 0.6667, 0.5598], ["N", 0.8333, 0.1667, 0.5598], ["Ga", 0.0, 0.5, 0.5156], ["Ga", 0.1667, 0.8333, 0.5156], ["Ga", 0.0, 0.0, 0.5156], ["Ga", 0.1667, 0.3333, 0.5156], ["Ga", 0.3333, 0.6667, 0.5156], ["Ga", 0.3333, 0.1667, 0.5156], ["Ga", 0.5, 0.5, 0.5156], ["Ga", 0.6667, 0.8333, 0.5156], ["Ga", 0.5, 0.0, 0.5156], ["Ga", 0.6667, 0.3333, 0.5156], ["Ga", 0.8333, 0.6667, 0.5156], ["Ga", 0.8333, 0.1667, 0.5156], ["N", 0.1667, 0.6667, 0.5012], ["N", 0.3333, 1.0, 0.5012], ["N", 0.1667, 0.1667, 0.5012], ["N", 0.3333, 0.5, 0.5012], ["N", 0.5, 0.8333, 0.5012], ["N", 0.5, 0.3333, 0.5012], ["N", 0.6667, 0.6667, 0.5012], ["N", 0.8333, 1.0, 0.5012], ["N", 0.6667, 0.1667, 0.5012], ["N", 0.8333, 0.5, 0.5012], ["N", 0.0, 0.8333, 0.5012], ["N", 1.0, 0.3333, 0.5012], ["Ga", 0.1667, 0.6667, 0.4571], ["Ga", 0.3333, 1.0, 0.4571], ["Ga", 0.1667, 0.1667, 0.4571], ["Ga", 0.3333, 0.5, 0.4571], ["Ga", 0.5, 0.8333, 0.4571], ["Ga", 0.5, 0.3333, 0.4571], ["Ga", 0.6667, 0.6667, 0.4571], ["Ga", 0.8333, 1.0, 0.4571], ["Ga", 0.6667, 0.1667, 0.4571], ["Ga", 0.8333, 0.5, 0.4571], ["Ga", 0.0, 0.8333, 0.4571], ["Ga", 1.0, 0.3333, 0.4571], ["N", 0.0, 0.5, 0.4426], ["N", 0.1667, 0.8333, 0.4426], ["N", 0.0, 0.0, 0.4426], ["N", 0.1667, 0.3333, 0.4426], ["N", 0.3333, 0.6667, 0.4426], ["N", 0.3333, 0.1667, 0.4426], ["N", 0.5, 0.5, 0.4426], ["N", 0.6667, 0.8333, 0.4426], ["N", 0.5, 0.0, 0.4426], ["N", 0.6667, 0.3333, 0.4426], ["N", 0.8333, 0.6667, 0.4426], ["N", 0.8333, 0.1667, 0.4426], ["Ga", 0.0, 0.5, 0.3985], ["Ga", 0.1667, 0.8333, 0.3985], ["Ga", 0.0, 0.0, 0.3985], ["Ga", 0.1667, 0.3333, 0.3985], ["Ga", 0.3333, 0.6667, 0.3985], ["Ga", 0.3333, 0.1667, 0.3985], ["Ga", 0.5, 0.5, 0.3985], ["Ga", 0.6667, 0.8333, 0.3985], ["Ga", 0.5, 0.0, 0.3985], ["Ga", 0.6667, 0.3333, 0.3985], ["Ga", 0.8333, 0.6667, 0.3985], ["Ga", 0.8333, 0.1667, 0.3985], ["N", 0.1667, 0.6667, 0.384], ["N", 0.3333, 1.0, 0.384], ["N", 0.1667, 0.1667, 0.384], ["N", 0.3333, 0.5, 0.384], ["N", 0.5, 0.8333, 0.384], ["N", 0.5, 0.3333, 0.384], ["N", 0.6667, 0.6667, 0.384], ["N", 0.8333, 1.0, 0.384], ["N", 0.6667, 0.1667, 0.384], ["N", 0.8333, 0.5, 0.384], ["N", 0.0, 0.8333, 0.384], ["N", 1.0, 0.3333, 0.384], ["H", 0.3333, 1.0, 0.361], ["H", 0.1667, 0.1667, 0.361], ["H", 0.3333, 0.5, 0.361], ["H", 0.5, 0.8333, 0.361], ["H", 0.6667, 0.6667, 0.361], ["H", 0.6667, 0.1667, 0.361], ["H", 0.8333, 0.5, 0.361], ["H", 0.0, 0.8333, 0.361], ["H", 1.0, 0.3333, 0.361], ["Ga", 0.0011, 0.5023, 0.0001], ["Ga", 0.1678, 0.8316, 0.0002], ["Ga", 0.0037, 0.0017, 0.0012], ["Ga", 0.1707, 0.3349, 0.0008], ["Ga", 0.3349, 0.6666, 0.0013], ["Ga", 0.3367, 0.1672, 0.9999], ["Ga", 0.5033, 0.5028, 0.0003], ["Ga", 0.6692, 0.8384, 0.0006], ["Ga", 0.5016, 0.997, 0.9982], ["Ga", 0.6716, 0.339, 0.9979], ["Ga", 0.8355, 0.668, 1.0], ["Ga", 0.8357, 0.1679, 0.9998], ["N", 0.1682, 0.6666, 0.0153], ["N", 0.3368, 0.0001, 0.0137], ["N", 0.1715, 0.1685, 0.0148], ["N", 0.3365, 0.5005, 0.0146], ["N", 0.5012, 0.8348, 0.015], ["N", 0.5029, 0.3349, 0.0138], ["N", 0.6685, 0.6704, 0.014], ["N", 0.8387, 0.0044, 0.0147], ["N", 0.6675, 0.1672, 0.0126], ["N", 0.8336, 0.5007, 0.0153], ["N", 0.0025, 0.8352, 0.0148], ["N", 0.0028, 0.3344, 0.014], ["Ga", 0.1665, 0.6666, 0.0588], ["Ga", 0.334, 0.9998, 0.058], ["Ga", 0.1676, 0.1669, 0.0587], ["Ga", 0.3339, 0.5001, 0.0587], ["Ga", 0.5001, 0.8341, 0.0586], ["Ga", 0.5008, 0.3335, 0.0581], ["Ga", 0.6671, 0.6673, 0.0583], ["Ga", 0.8342, 0.0009, 0.0587], ["Ga", 0.6663, 0.1668, 0.0576], ["Ga", 0.833, 0.4998, 0.0585], ["Ga", 0.0003, 0.8333, 0.0586], ["Ga", 0.0003, 0.3337, 0.0583], ["N", 0.0, 0.5, 0.073], ["N", 0.1667, 0.8333, 0.073], ["N", 0.0, 0.0, 0.073], ["N", 0.1667, 0.3333, 0.073], ["N", 0.3333, 0.6667, 0.073], ["N", 0.3333, 0.1667, 0.073], ["N", 0.5, 0.5, 0.073], ["N", 0.6667, 0.8333, 0.073], ["N", 0.5, 0.0, 0.073], ["N", 0.6667, 0.3333, 0.073], ["N", 0.8333, 0.6667, 0.073], ["N", 0.8333, 0.1667, 0.073], ["Ga", 0.0, 0.5, 0.1171], ["Ga", 0.1667, 0.8333, 0.1171], ["Ga", 0.0, 0.0, 0.1171], ["Ga", 0.1667, 0.3333, 0.1171], ["Ga", 0.3333, 0.6667, 0.1171], ["Ga", 0.3333, 0.1667, 0.1171], ["Ga", 0.5, 0.5, 0.1171], ["Ga", 0.6667, 0.8333, 0.1171], ["Ga", 0.5, 0.0, 0.1171], ["Ga", 0.6667, 0.3333, 0.1171], ["Ga", 0.8333, 0.6667, 0.1171], ["Ga", 0.8333, 0.1667, 0.1171], ["N", 0.1667, 0.6667, 0.1316], ["N", 0.3333, 1.0, 0.1316], ["N", 0.1667, 0.1667, 0.1316], ["N", 0.3333, 0.5, 0.1316], ["N", 0.5, 0.8333, 0.1316], ["N", 0.5, 0.3333, 0.1316], ["N", 0.6667, 0.6667, 0.1316], ["N", 0.8333, 1.0, 0.1316], ["N", 0.6667, 0.1667, 0.1316], ["N", 0.8333, 0.5, 0.1316], ["N", 0.0, 0.8333, 0.1316], ["N", 1.0, 0.3333, 0.1316], ["Ga", 0.1667, 0.6667, 0.1757], ["Ga", 0.3333, 1.0, 0.1757], ["Ga", 0.1667, 0.1667, 0.1757], ["Ga", 0.3333, 0.5, 0.1757], ["Ga", 0.5, 0.8333, 0.1757], ["Ga", 0.5, 0.3333, 0.1757], ["Ga", 0.6667, 0.6667, 0.1757], ["Ga", 0.8333, 1.0, 0.1757], ["Ga", 0.6667, 0.1667, 0.1757], ["Ga", 0.8333, 0.5, 0.1757], ["Ga", 0.0, 0.8333, 0.1757], ["Ga", 1.0, 0.3333, 0.1757], ["N", 0.0, 0.5, 0.1902], ["N", 0.1667, 0.8333, 0.1902], ["N", 0.0, 0.0, 0.1902], ["N", 0.1667, 0.3333, 0.1902], ["N", 0.3333, 0.6667, 0.1902], ["N", 0.3333, 0.1667, 0.1902], ["N", 0.5, 0.5, 0.1902], ["N", 0.6667, 0.8333, 0.1902], ["N", 0.5, 0.0, 0.1902], ["N", 0.6667, 0.3333, 0.1902], ["N", 0.8333, 0.6667, 0.1902], ["N", 0.8333, 0.1667, 0.1902], ["Ga", 0.0, 0.5, 0.2343], ["Ga", 0.1667, 0.8333, 0.2343], ["Ga", 0.0, 0.0, 0.2343], ["Ga", 0.1667, 0.3333, 0.2343], ["Ga", 0.3333, 0.6667, 0.2343], ["Ga", 0.3333, 0.1667, 0.2343], ["Ga", 0.5, 0.5, 0.2343], ["Ga", 0.6667, 0.8333, 0.2343], ["Ga", 0.5, 0.0, 0.2343], ["Ga", 0.6667, 0.3333, 0.2343], ["Ga", 0.8333, 0.6667, 0.2343], ["Ga", 0.8333, 0.1667, 0.2343], ["N", 0.1667, 0.6667, 0.2487], ["N", 0.3333, 1.0, 0.2487], ["N", 0.1667, 0.1667, 0.2487], ["N", 0.3333, 0.5, 0.2487], ["N", 0.5, 0.8333, 0.2487], ["N", 0.5, 0.3333, 0.2487], ["N", 0.6667, 0.6667, 0.2487], ["N", 0.8333, 1.0, 0.2487], ["N", 0.6667, 0.1667, 0.2487], ["N", 0.8333, 0.5, 0.2487], ["N", 0.0, 0.8333, 0.2487], ["N", 1.0, 0.3333, 0.2487], ["H", 0.3333, 1.0, 0.2717], ["H", 0.1667, 0.1667, 0.2717], ["H", 0.3333, 0.5, 0.2717], ["H", 0.5, 0.8333, 0.2717], ["H", 0.6667, 0.6667, 0.2717], ["H", 0.6667, 0.1667, 0.2717], ["H", 0.8333, 0.5, 0.2717], ["H", 0.0, 0.8333, 0.2717], ["H", 1.0, 0.3333, 0.2717], ["N", 0.1459, 0.7971, 0.6752], ["Zr", 0.6583, 0.6356, 0.7048], ["N", 0.1173, 0.3934, 0.7956], ["O", 0.8631, 0.5296, 0.9074], ["O", 0.9583, 0.1033, 0.7269], ["O", 0.8622, 0.1301, 0.7792], ["O", 0.4008, 0.3141, 0.7885], ["O", 0.5068, 0.6919, 0.7231], ["N", 0.2254, 0.2918, 0.7371], ["N", 0.6417, 0.3107, 0.6753], ["O", 0.4456, 0.623, 0.7872], ["N", 0.5107, 0.5564, 0.8399], ["O", 0.9058, 0.4814, 0.7911], ["Zr", 0.3428, 0.3719, 0.9284], ["O", 0.8966, 0.8069, 0.7936], ["Zr", 0.0928, 0.8898, 0.8184], ["O", 0.6654, 0.595, 0.8873], ["O", 0.6643, 0.8301, 0.6756], ["Zr", 0.5731, 0.3593, 0.7557], ["O", 0.6238, 0.236, 0.7909], ["O", 0.3382, 0.6714, 0.9601], ["Zr", 0.8478, 0.3492, 0.9301], ["O", 0.0021, 0.8351, 0.9066], ["O", 0.4931, 0.9874, 0.9547], ["Zr", 0.8127, 0.0233, 0.6932], ["Zr", 0.1087, 0.5815, 0.8121], ["Zr", 0.4822, 0.1428, 0.6956], ["O", 0.3597, 0.2932, 0.8459], ["O", 0.8202, 0.6698, 0.6751], ["N", 0.163, 0.8243, 0.9569], ["O", 0.7059, 0.8159, 0.8463], ["Zr", 0.3151, 0.7921, 0.9332], ["Ti", 0.5377, 0.427, 0.8669], ["O", 0.3256, 0.6654, 0.6757], ["Ti", 0.1819, 0.1591, 0.8652], ["O", 0.0114, 0.3379, 0.9073], ["O", 0.0718, 0.0954, 0.7897], ["Zr", 0.8969, 0.9522, 0.7616], ["O", 0.0497, 0.6971, 0.7289], ["Zr", 0.9962, 0.8248, 0.6999], ["N", 0.4951, 0.3352, 0.9061], ["Zr", 0.8527, 0.8621, 0.8787], ["O", 0.1735, 0.5067, 0.7275], ["Zr", 0.5193, 0.6893, 0.8759], ["O", 0.4662, 0.8462, 0.8956], ["N", 0.3389, 0.8141, 0.7237], ["Zr", 0.7849, 0.3521, 0.8242], ["Zr", 0.1567, 0.9861, 0.9319], ["N", 0.1571, 0.6743, 0.8992], ["Zr", 0.0591, 0.3237, 0.7503], ["O", 0.3311, 0.9919, 0.9095], ["Zr", 0.3275, 0.4403, 0.8158], ["O", 0.4984, 0.5333, 0.6737], ["O", 0.0261, 0.0248, 0.959], ["Zr", 0.6599, 0.6943, 0.8066], ["O", 0.484, 0.0373, 0.8417], ["O", 0.7697, 0.4907, 0.732], ["O", 0.9283, 0.7513, 0.8519], ["O", 0.2759, 0.5908, 0.8406], ["Ti", 0.1655, 0.6737, 0.6993], ["O", 0.6765, 0.8848, 0.9612], ["O", 0.1481, 0.3126, 0.8499], ["O", 0.3165, 0.1439, 0.6741], ["Zr", 0.163, 0.4885, 0.8798], ["Zr", 0.6667, 0.9703, 0.925], ["N", 0.2406, 0.0309, 0.8524], ["Ti", 0.5106, 0.781, 0.7612], ["O", 0.8249, 0.2063, 0.8345], ["N", 0.6704, 0.3419, 0.9544], ["N", 0.1971, 0.3348, 0.6767], ["O", 0.1664, 0.7675, 0.8423], ["Zr", 0.3333, 0.9114, 0.8672], ["N", 0.8375, 0.6639, 0.9576], ["Zr", 0.8946, 0.6443, 0.7647], ["O", 0.9944, 0.5018, 0.6771], ["Zr", 0.5104, 0.1768, 0.9298], ["O", 0.3392, 0.1594, 0.9573], ["N", 0.9833, 0.9903, 0.6761], ["N", 0.9856, 0.5064, 0.958], ["N", 0.5016, 0.9879, 0.6743], ["Zr", 0.1584, 0.1568, 0.6979], ["Ti", 0.0035, 0.6524, 0.873], ["Zr", 0.9838, 0.1915, 0.8188], ["O", 0.8323, 0.1901, 0.6735], ["O", 0.6714, 0.1624, 0.9108], ["Ti", 0.2408, 0.1513, 0.7623], ["O", 0.3965, 0.1769, 0.7377], ["Ti", 0.9901, 0.6604, 0.94], ["O", 0.6538, 0.9719, 0.7253], ["Zr", 0.2445, 0.8841, 0.7556], ["O", 0.4824, 0.9349, 0.7726], ["N", 0.6843, 0.8515, 0.777], ["Zr", 0.6749, 0.1044, 0.7615], ["Zr", 0.6765, 0.5247, 0.9315], ["O", 0.8653, 0.0359, 0.9045], ["O", 0.8732, 0.2892, 0.7352], ["N", 0.8333, 0.7755, 0.7325], ["Zr", 0.3296, 0.4778, 0.7079], ["O", 0.513, 0.4643, 0.7285], ["N", 0.177, 0.1724, 0.9071], ["Zr", 0.4204, 0.1613, 0.8213], ["O", 0.8494, 0.1814, 0.9565], ["O", 0.6899, 0.5435, 0.7851], ["Ti", 0.4743, 0.8341, 0.6967], ["O", 0.6277, 0.2154, 0.7309], ["O", 0.5075, 0.4973, 0.9576], ["Zr", 0.8167, 0.3718, 0.7014], ["O", 0.1816, 0.3271, 0.9586], ["N", 0.1035, 0.7438, 0.7865], ["O", 0.9963, 0.0361, 0.8498], ["N", 0.1317, 0.9857, 0.7359], ["O", 0.6247, 0.3507, 0.8461], ["N", 0.9806, 0.499, 0.8507], ["Zr", 0.0116, 0.1758, 0.9323], ["N", 0.3508, 0.5157, 0.898], ["O", 0.6714, 0.8015, 0.9053], ["N", 0.2772, 0.0259, 0.7912]]}, "definitions": "The barrier for holes is the channel's valence edge less the insulator's, and that for electrons is the insulator's conduction edge less the channel's. By our own rule, the glass's valence edge passes over one filled level for every 20 anions, which in oxides usually puts it 0.2 to 0.7 eV under the highest, and with nitrogen can put it further. Its conduction edge passes over up to as many empty levels that are spread over fewer than ten atoms.", "run_times": ["r²SCAN and HSE06 on the channel's crystal (4 atoms): 11 s on 16 vCPUs (Intel Xeon).", "melt, quench and vibrations of the glass with PET-MAD, 6 runs (104 atoms): 1,680 to 4,623 s each on 4 vCPUs (AMD EPYC).", "r²SCAN relaxation of the glass in the DFT code, 6 runs (104 atoms): 252 to 1,016 s each on 16 vCPUs (Intel Xeon).", "levels of the glass in the DFT code, once with HSE06 and twice with dielectric-dependent PBE0, 6 runs (104 atoms): 358 to 567 s each on 16 vCPUs (Intel Xeon).", "melt and quench of the insulator on the channel with PET-MAD, 10 runs (285 atoms): 1,431 to 3,702 s each on 16 vCPUs (AMD EPYC).", "r²SCAN relaxation of the stack in the DFT code, 10 runs (375 atoms): 422 to 1,217 s each on 16 vCPUs (Intel Xeon)."]}